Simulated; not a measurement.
{"formula": "C13H9MnNO5", "space_group": "Imma", "property": "electronic permittivity and Born charges", "method": {"name": "HSE06 perturbation theory, with the ions held, on the structure from r²SCAN+rVV10, in its magnetic order", "program": "dft", "known_error": "In our tests of HSE06 on 15 magnetic insulators, beside four in which it gave no value or didn't finish, the electronic permittivity was typically 6% from the measured one, and no crystal's mean error was much over 10%, except in two compounds of Eu, whose values were 20 and 51% too high, but no tested crystal was molecular or hydrogen-bonded."}, "notes": ["The indices and the reflectance, at normal incidence, hold well below the gap and above the vibrations, and the polarisability is by Clausius and Mossotti's relation. A single permittivity is a mean over directions, and the single index and the reflectance follow from the mean electronic permittivity. The principal indices are listed lowest first, and the birefringence is their spread.", "Tensors have x along a and y in the plane of a and b, and a Born tensor is that of the atom at its site's listed position, with a row for each direction of the field. An element's sites are numbered in the structure's order.", "The structure's stability wasn't tested in HSE06.", "The remaining notes are on the crystal's structure and ground state.", "Without a U, the gap in r²SCAN+rVV10 of a compound with moments on an open d shell can be several times too narrow.", "r²SCAN+rVV10 can choose the wrong magnetic order, or give one to a crystal that really has none."], "caution": "Some of these results are doubtful; see the notes after them.", "structure": {"cell": {"a": 7.184, "b": 19.56, "c": 9.202}, "sites": [["N", "4e", 0, 0.25, 0.5176], ["H", "4e", 0, 0.25, 0.9331], ["H", "8h", 0, 0.1455, 0.5191], ["H", "8h", 0, 0.14, 0.7937], ["H", "16j", 0.2033, 0.0605, 0.455], ["Mn", "4c", 0.25, 0.25, 0.25], ["C", "4e", 0, 0.25, 0.8157], ["C", "8h", 0, 0.0678, 0.0483], ["C", "8h", 0, 0.1413, 0.0957], ["C", "8h", 0, 0.1897, 0.5889], ["C", "8h", 0, 0.1889, 0.7385], ["C", "16j", 0.1677, 0.0335, 0.0242], ["O", "4e", 0, 0.25, 0.3736], ["O", "16j", 0.156, 0.1699, 0.1118]], "relaxed_in": "r²SCAN+rVV10", "starting_structure": "a measured one from the Crystallography Open Database"}, "values": {"electronic_permittivity": 2.71, "refractive_index": 1.65, "principal_refractive_indices": [1.58, 1.622, 1.734], "birefringence": 0.154, "reflectance_below_the_gap": 0.06, "electronic_polarisability_Å3_per_formula_unit": 28.0, "electronic_permittivity_tensor": [[2.5, 0, 0], [0, 3.01, 0], [0, 0, 2.63]], "born_charges_e": [{"site": "N", "mean": 0.7, "tensor": [[-0.09, 0, 0], [0, 0.08, 0], [0, 0, 2.13]]}, {"site": "H1", "mean": 0.22, "tensor": [[0.14, 0, 0], [0, 0.23, 0], [0, 0, 0.28]]}, {"site": "H2", "mean": 0.16, "tensor": [[0.29, 0, 0], [0, 0.12, -0.01], [0, 0, 0.08]]}, {"site": "H3", "mean": 0.12, "tensor": [[0.14, 0, 0], [0, 0.07, -0.06], [0, 0.01, 0.15]]}, {"site": "H4", "mean": 0.09, "tensor": [[-0.04, 0.08, -0.03], [0.09, 0.14, 0.05], [-0.03, 0.03, 0.16]]}, {"site": "Mn", "mean": 2.71, "tensor": [[2.44, 0, 0.59], [0, 2.66, 0], [-0.39, 0, 3.04]]}, {"site": "C1", "mean": -0.03, "tensor": [[-0.04, 0, 0], [0, 0.04, 0], [0, 0, -0.09]]}, {"site": "C2", "mean": -0.26, "tensor": [[-0.03, 0, 0], [0, -0.72, -0.14], [0, -0.17, -0.05]]}, {"site": "C3", "mean": 2.01, "tensor": [[2.78, 0, 0], [0, 2.7, 0.66], [0, 0.54, 0.55]]}, {"site": "C4", "mean": 0.05, "tensor": [[0.1, 0, 0], [0, 0.06, 0.28], [0, 0.34, -0.01]]}, {"site": "C5", "mean": -0.07, "tensor": [[-0.08, 0, 0], [0, -0.03, -0.25], [0, -0.16, -0.1]]}, {"site": "C6", "mean": -0.07, "tensor": [[0.01, 0.2, 0.1], [0.02, -0.08, 0.07], [0.02, 0.03, -0.15]]}, {"site": "O1", "mean": -1.41, "tensor": [[-0.98, 0, 0], [0, -0.55, 0], [0, 0, -2.69]]}, {"site": "O2", "mean": -1.57, "tensor": [[-1.94, -0.81, -0.38], [-0.61, -1.78, -0.43], [-0.18, -0.34, -0.99]]}]}, "ground_state": {"method": "r²SCAN+rVV10", "program": "dft", "energy_above_hull_meV_per_atom": 252, "magnetic_order": "antiferromagnetic"}, "notes_on_the_results": {"notes": ["Where the gap without exact exchange is narrow or closed, as it is here, HSE06's electronic permittivity can be far off."]}, "run_times": {"this_property": ["HSE06 single point (58 atoms, 16 k-points, spin-polarised): 1.7 min on 16 vCPUs (Intel Xeon).", "HSE06 DFPT permittivity and Born charges with their ground state (58 atoms, 16 k-points, further k-points of its own for the field's response, spin-polarised): 13 min on 32 vCPUs (Intel Xeon).", "Together these used 7.6 vCPU-hours."]}}